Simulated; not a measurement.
{"formula": "Cs2NpI4Cl2", "space_group": "C2/m", "property": "electric field gradients and quadrupole couplings", "method": {"name": "r²SCAN+U (U = 1 eV on Np)", "program": "dft", "known_error": "In our tests on 74 crystals, none a known magnet or with a U, 83 quadrupole couplings lay typically 10% from the measured ones, but small ones can be far off, and in four salts with nearly degenerate d orbitals Fe's Mössbauer splittings were mostly 1.6 to 3 times too large."}, "notes": ["The gradients are for atoms at rest. Vzz is the tensor's principal value of largest size. A coupling is the size of eQVzz/h, for the isotope's tabulated quadrupole moment Q (Stone, IAEA, INDC(NDS)-0833, 2021).", "Spin–orbit coupling is left out, which can move the gradients at and beside Np and I. In our tests it moved some heavy elements' by next to nothing, and Bi's in Bi₂Se₃ by over half.", "The gradients are those of the magnetic state, whose order, uneven filling of the orbitals or slight distortion can give a site a gradient or an asymmetry that the structure's symmetry forbids. Where it makes a site's atoms differ, the largest is given. An NQR line leaves out the hyperfine field of that order, which would split it.", "The remaining notes are on the crystal's structure and ground state.", "The ground state's moments on neptunium are the spins alone, without the orbital moments that spin–orbit coupling brings. The real moments on neptunium, and their order, may be quite different, or they may vanish.", "r²SCAN+U can choose the wrong magnetic order, or give one to a crystal that really has none."], "caution": "Some of these results are doubtful; see the notes after them.", "structure": {"cell": {"a": 13.666, "b": 8.477, "c": 6.829, "beta": 98.2}, "sites": [["Cs", "4i", 0.3393, 0, 0.7036], ["Np", "2a", 0, 0, 0], ["I", "8j", 0.101, 0.2538, 0.7907], ["Cl", "4i", 0.1478, 0, 0.281]], "relaxed_in": "r²SCAN+U (U = 1 eV on Np)", "starting_structure": "a calculated one from the Alexandria database"}, "values": {"sites": {"Cs": {"Vzz_1e21_V_per_m2": -1.55, "asymmetry": 0.86, "isotope": "133Cs", "quadrupole_coupling_size_MHz": 0.128, "highest_NQR_line_MHz": 0.025}, "Np": {"Vzz_1e21_V_per_m2": null}, "I": {"Vzz_1e21_V_per_m2": 18.0, "asymmetry": 0.38, "isotope": "127I", "quadrupole_coupling_size_MHz": 300, "highest_NQR_line_MHz": 87.6}, "Cl": {"Vzz_1e21_V_per_m2": 4.72, "asymmetry": 0.44, "Vzz_axis": "towards a neighbouring Np", "isotope": "35Cl", "quadrupole_coupling_size_MHz": 9.31, "highest_NQR_line_MHz": 4.81}}}, "ground_state": {"method": "r²SCAN+U", "program": "dft", "energy_above_hull_meV_per_atom": 23, "magnetic_order": "antiferromagnetic"}, "notes_on_the_results": {"notes": ["In 10²¹ V/m², Vzz comes out as −30.0 (asymmetry 0.02) at Np. That isn't given as a value, since the f shell may be partly filled, and this calculation can't be relied on for which of its orbitals are filled.", "By Löwdin's projections, Cl's p orbital along the axis of Vzz holds 1.71 electrons, and the two across it 1.83 each on average. These counts move charge from anions to cations, so they compare only between sites with like neighbours, and to about 0.03 electron. In our tests an imbalance of under 0.2 electron followed the gradient poorly.", "Where the asymmetry is near 1, Vzz's sign and axis say little.", "The remaining notes are on the crystal's structure and ground state.", "The electrons with a U may settle in several states, and this is the lowest that a search found in this cell."]}, "run_times": {"this_property": ["r²SCAN+U single point with electric field gradients (18 atoms, 72 k-points, spin-polarised): 3.3 min on 16 vCPUs (Intel Xeon).", "r²SCAN+U single point (18 atoms, 72 k-points, spin-polarised): 3.3 min on 16 vCPUs (Intel Xeon).", "Together these used 1.8 vCPU-hours."]}}